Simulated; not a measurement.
{"formula": "RbNiRhS3", "space_group": "P2_1/m", "property": "orbital make-up of the electronic states", "method": {"name": "r²SCAN, with Löwdin's projections of the states", "program": "our DFT code", "known_error": "In our tests on 61 crystals, our DFT code and VASP agreed within 0.05 eV on a centre and 1 point on a share nine times in ten, but another choice of orbitals often changes a share by 10 to 60% of itself, and typically moves a centre by 0.1 eV, or by 0.3 for an early metal's d and 0.7 for a metal's p."}, "notes": ["Our DFT code projects the states on free atoms' orbitals, made orthogonal by Löwdin's method, and our own script averages over energy, so counts and shares are approximate.", "A shell's centre is the mean energy of the middle 80% of its filled states, over all its element's atoms, and its marks are the means around their 10% and 90% points. Its count includes its share of the bonds, so a formally empty shell has one too.", "Energies are from the valence-band top, and states are counted down to −12 eV, or −17 for Rb 4p and S 3p. A shell may have gaps between its marks, so its centre is a mean and needn't be a level. Weight in a distant band can pull a mark far out, and the centre too.", "The shares of the highest filled and the lowest empty state are means over any states that are degenerate with them. Those within 0.3 eV can differ, since a flatter band nearby can outweigh that state.", "The rest of the states lies in shells that aren't named, such as most elements' outer s, or in no orbital, as between the atoms. Most metals' empty p shells aren't projected on, so their neighbours' counts and shares take in part of that weight.", "These states are calculated without spin–orbit coupling, which would split Rb 4p.", "The remaining notes are on the crystal's structure and ground state.", "r²SCAN's large moments can open a gap in a chalcogenide or pnictide of Fe, Co or Ni that is really a metal, as FeSe is, though a real gap may also be over twice as wide.", "r²SCAN can choose the wrong magnetic order, or give one to a crystal that really has none."], "values": {"filled_shells": {"Rb 4p": {"electrons_per_atom": 6.0, "centre_eV": -11.58, "lower_mark_eV": -12.0, "upper_mark_eV": -11.4}, "Ni 3d": {"electrons_per_atom": 8.6, "centre_eV": -2.55, "lower_mark_eV": -4.8, "upper_mark_eV": -0.7}, "Rh 4d": {"electrons_per_atom": 7.8, "centre_eV": -3.04, "lower_mark_eV": -5.5, "upper_mark_eV": -1.1}, "S 3p": {"electrons_per_atom": 4.7, "centre_eV": -3.76, "lower_mark_eV": -5.8, "upper_mark_eV": -0.9}}, "shares_within_0.3_eV_of_the_valence_band_top_percent": {"S 3p": 47, "Ni 3d": 39, "Rh 4d": 11, "the rest": 3}, "shares_within_0.3_eV_of_the_conduction_band_bottom_percent": {"Ni 3d": 55, "S 3p": 27, "Rh 4d": 13, "the rest": 5}, "shares_of_the_highest_filled_state_percent": {"S 3p": 52, "Ni 3d": 38, "Rh 4d": 9, "the rest": 1}, "shares_of_the_lowest_empty_state_percent": {"Ni 3d": 52, "S 3p": 31, "Rh 4d": 14, "the rest": 4}}, "structure": {"cell": {"a": 8.309, "b": 3.646, "c": 9.308, "beta": 115.91}, "sites": [["Rb", "2e", 0.2395, 0.25, 0.2602], ["Ni", "2e", 0.09, 0.25, 0.6158], ["Rh", "2e", 0.6777, 0.25, 0.1525], ["S", "2e", 0.1325, 0.25, 0.8642], ["S", "2e", 0.5184, 0.25, 0.8698], ["S", "2e", 0.7922, 0.25, 0.4461]], "relaxed_in": "r²SCAN", "starting_structure": "a calculated one from the Alexandria database"}, "ground_state": {"method": "r²SCAN", "program": "our DFT code", "energy_above_hull_meV_per_atom": 50, "magnetic_order": "antiferromagnetic"}, "notes_on_the_results": {"notes": ["The highest energy at which Rb 4p holds most of the states is −11.26 eV, and the next band begins 4.60 eV above that."]}, "run_times": {"this_property": ["Our DFT code, r²SCAN single point with density of states (12 atoms, 128 k-points, 840-point k-mesh for the density of states, spin-polarised): 4.4 min on 16 vCPUs (Intel Xeon)."]}}